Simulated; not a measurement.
{"film": "amorphous In–Zn oxide (In:Zn = 1:1)", "defect": "one added H", "series": "Added H atoms in amorphous In–Zn oxide (In:Zn = 1:1), from site to site", "method": "Plane-wave PAW DFT in our DFT code, at the one k-point (¼, ¼, ¼) and at the film's own fixed lattice. r²SCAN found the structures, with the middle of a smooth cutoff at 330 eV in the searches and then at 540 eV. HSE06, DD-PBE0 and HISS are single points at those structures, at 510 eV. DD-PBE0 has 1/ε∞ = 0.248 of exact exchange, by the film's calculated ε∞, and HISS is a double range-separated hybrid. An even number of electrons was relaxed without spin, and then tested for a lower magnetic state in r²SCAN, but in the hybrids only at saddles with a narrow gap. \"HSE06, relaxed\" is no single point, but has each structure converged again in HSE06. At each charge DFT relaxed starting structures about the site, and for a full shell that stayed there a learned potential proposed more. The lowest form at the site was taken, which needn't be the lowest in the cell. Where hops were searched, it then settled, step by step, into any lower minimum that it reaches with its electrons kept, either over less than 0.2 eV or, if that minimum is no hop away, by a way no higher than its lowest hop. Values are for the settled form unless they say otherwise. H was searched throughout one sphere, of radius 3.5 Å about an O, so its forms lie at different places. At +1 it's a hydroxyl. At −1 it was searched as H⁻ on metal, and separately as a hydroxyl beside two electrons that metals trap within 4.2 Å of the H, and a level takes the lower of those in each method unless it says otherwise. That second search mostly began by drawing two metals together as the O between them made way. It had no learned potential, hops or settling, so how fast its form arises is unknown, and charge 0 wasn't started from it. A hop moves an O or H by over 1.5 Å to another site, or changes what an H is bonded to. It keeps any trapped electrons at every minimum and saddle on its way, and in r²SCAN has a barrier back of at least 0.15 eV. Its barrier is r²SCAN's highest saddle over the start, with no zero-point energy or correction for images. Where it has several, those within 0.1 eV of that one were tested too, and some lower ones, as where its prefactor is large. Its rate adds the waiting time over any of them that lengthens the wait by a quarter or more in some method. An untested one may still be the slowest. A rate is along that one way, and counts no time in any minimum but the start. A hop's end may fall further. A single hop may be undone, so these aren't the activation energies of diffusion. Climbing-image nudged elastic bands (NEBs) ran towards the likeliest neighbouring minima. A saddle was sought at each hump, and any that converged was relaxed down both sides, until saddles, or NEBs with no hump, joined the two ends, or a few rounds had run. The lowest hops found are given, with each sort of end in turn. Rates are from harmonic transition-state theory with quantum modes and no thermal expansion, times Skodje and Truhlar's tunnelling factor for a parabolic barrier. A prefactor is one saddle's rate divided by exp(−barrier/kT), so it includes the zero-point energy, which the barrier leaves out. Every method's rate has r²SCAN's prefactor, in which any other mode within 15 cm⁻¹ of zero counts as 15. The modes are the whole cell's, at the lower cutoff. Structures and charges are r²SCAN's. In, Ga and Zn count as bonded to O within 2.65, 2.35 and 2.5 Å, and to H within 2.45, 2.2 and 2.25. A bond to O is broken or made if it passes that by 0.15 Å on both sides. Coordinates are in Å from the O, the vacant site, the H or the middle of two H.", "film's_making": "The film is modelled by 7 cubic, periodic and stoichiometric cells of 162 atoms, with no surface and no hydrogen of their own. A learned potential cooled each from a melt, at 10 K/ps from 1,900 to 700 K, at no pressure. 5 more of this film's cells were dropped for beginning to crystallise. r²SCAN relaxed the cells to zero pressure, though a cube keeps a shear stress of about 1 GPa, and aged them: it put a vacancy (neutral, and +2) or a proton at each O, or a hydride beside each metal atom, relaxed, undid that and relaxed again, and kept any form that was over 0.04 eV lower with no O–O or metal–metal bond. A wider search can still find lower ones. A sputtered or ALD film isn't made so, and its structure may differ.", "known_errors": "At 34 sites r²SCAN's search was repeated with twice the effort and another seed. Of their 50 lowest barriers, 37 stayed within 0.05 eV. The rest moved by a median of 24%, and three several-fold, mostly as the defect began in another form. At the full cutoff and with opposite finite differences, 12 hops' r²SCAN prefactors moved by 0.08 of a decade (root mean square; 20%), but the harmonic approximation itself wasn't tested. Converged again in cells eight times as large, in r²SCAN at the lower cutoff, 61 barriers moved by 0.10 eV (root mean square; 12% of their mean), and most where the defect rearranges the film widely. Nine more had saddles whose filled level lay over r²SCAN's conduction edge or within 0.3 eV of it, and at least four of those ionised. Even with their electrons kept at the defect, the nine fell by 25% on average (17% in HSE06 at those structures), and two by over 75%. At the same structures, 31 r²SCAN barriers differed in VASP by 0.05 eV (root mean square; 6%). Against the RPA at the same structures, 36 barriers of defects with H were on average 12% lower in r²SCAN, and 7 to 8% in HSE06 and DD-PBE0, while HISS's scattered by 12%. For 24 of bare vacancies, the root mean square difference was 5% in HSE06 and DD-PBE0, 10% in r²SCAN and 14% in HISS. ", "lab_check": "We found no measurement of single hops in a film, or of H⁻'s, so only H⁺'s long-range diffusion was tested. For H⁺ in crystalline In₂O₃, HSE06's diffusivity at 450 °C was 6 times the measured one, within our bar of 30 times, but its activation energy was 44% (0.21 eV) too high, which misses our bar of 25%. In amorphous InGaZnO₄, HSE06's diffusivity (a geometric mean of eight cells) was off from four measured ones by a factor of 12 (from the logarithms' root mean square), within the bar of 30, being about 12 times too low at 100 °C and 19 times too high at 400. Its activation energy was 54% (0.44 eV) over the slope through those four, which misses the bar of 25%, and the other methods' were 46 to 68% over. The search was widened after the first comparison, in which HSE06 had a factor of 14 and 61%. The four are from one study, by way of a later paper's figure, of films rich in H whose ratio we took to be 1:1:1, and don't lie on one line: deuterium's slope up to 200 °C is 0.89 eV, and H's from 300 °C is 1.29. In crystalline ZnO, where we set no bar as measured slopes disagree, HSE06's diffusivity at 300 °C was about 85 times two measured ones, which traps may lower. Models of films' anneals and transistors' drift that were built on like calculations have missed their tests against measurements.", "cell": {"atoms": "In36 Zn36 O90", "side_Å": 12.68, "film's_density_g/cm³": 6.32}, "site": "cell 3, site 90, an O that was chosen at random, apart from its cell's others", "charges": [{"charge": "+1", "start": {"hydrogen_is": "a hydroxyl", "hydrogen": [{"nearest_O_Å": 0.99, "next_O_Å": 1.66, "between_those_O_Å": 2.62, "nearest_O's_metals": "Zn at 2.02 Å (4 O), In at 2.21 Å (6 O), Zn at 2.27 Å (5 O)", "Bader_charge_e": 0.59}]}, "search": "16 relaxations at neighbouring places, 22 NEBs and 19 saddles", "hops": [{"hop": "the proton moves to another O", "saddles_on_the_way": 2, "H_moves_Å": [4.05], "film's_change": {"furthest_move": "Zn by 0.78 Å", "move_over_0.5_Å": "1 Zn and 1 O", "bonds_broken": "2 Zn–O", "bonds_made": "2 Zn–O"}, "saddle": {"its_unstable_mode_moves_most": "H", "hydrogen": [{"nearest_O_Å": 1.034, "next_O_Å": 1.51, "between_those_O_Å": 2.49, "nearest_O's_metals": "Zn at 2.05 Å (5 O), In at 2.14 Å (6 O), Zn at 2.41 Å (5 O)", "Bader_charge_e": 0.59}], "atoms_within_3.5_Å_of_the_moving_H_xyz": "H 0.00 0.00 0.00; O -0.55 0.18 -0.86; O 0.53 -0.83 1.15; Zn -0.91 -1.75 -0.25; Zn 0.51 2.30 0.39; Zn -0.43 0.32 2.36; In 0.99 -0.22 -2.30; O -2.30 0.41 1.65; Zn -2.59 1.22 -0.13; O 2.73 -0.31 -0.95; O 0.44 -2.45 -1.54; O -1.28 2.66 -0.28; O 0.69 1.97 2.27; In 2.62 -1.11 1.24; O -2.35 -2.38 0.84", "imaginary_wavenumber_cm⁻¹": 88}, "end": {"hydrogen_is": "a hydroxyl", "hydrogen": [{"nearest_O_Å": 0.985, "next_O_Å": 1.62, "between_those_O_Å": 2.58, "nearest_O's_metals": "Zn at 2.00 Å (4 O), Zn at 2.04 Å (5 O), In at 2.19 Å (6 O)", "Bader_charge_e": 0.61}]}, "end_over_the_start_eV": {"r²SCAN": 0.23, "HSE06": 0.22, "DD-PBE0": 0.22, "HISS": 0.24, "HSE06, relaxed": 0.22}, "barrier_eV": {"r²SCAN": 0.69, "HSE06": 0.7, "DD-PBE0": 0.7, "HISS": 0.77, "HSE06, relaxed": 0.7}, "barrier's_range_across_methods": {"eV": 0.08, "percent_of_their_mean": 12}, "repeats": [{"method": "Exact exchange with RPA correlation in our DFT code, on r²SCAN's orbitals, with a screening cutoff of 200 eV and at the same k-point and structures. The program warns of so coarse a mesh, but in one InGaZnO₄ cell a 2×2×2 one moved a level and two barriers by under 0.01 eV (about 1% of a barrier).", "barrier_eV": 0.7}], "zero-point_change_eV": -0.05, "rates": {"100 °C": {"prefactor_THz": 14.0, "log10_of_the_rate_per_second": {"r²SCAN": 3.9, "HSE06": 3.7, "DD-PBE0": 3.7, "HISS": 2.8, "HSE06, relaxed": 3.7}, "range_in_decades": 1.1, "H's_rate_over_D's": 1.4}, "250 °C": {"prefactor_THz": 9.6, "log10_of_the_rate_per_second": {"r²SCAN": 6.4, "HSE06": 6.3, "DD-PBE0": 6.2, "HISS": 5.6, "HSE06, relaxed": 6.3}, "range_in_decades": 0.8, "H's_rate_over_D's": 1.3}, "400 °C": {"prefactor_THz": 7.9, "log10_of_the_rate_per_second": {"r²SCAN": 7.8, "HSE06": 7.7, "DD-PBE0": 7.6, "HISS": 7.1, "HSE06, relaxed": 7.7}, "range_in_decades": 0.6, "H's_rate_over_D's": 1.2}}}, {"hop": "the proton moves to another O", "saddles_on_the_way": 1, "H_moves_Å": [2.88], "film's_change": {"furthest_move": "O by 0.43 Å", "bonds_broken": "2 Zn–O"}, "saddle": {"its_unstable_mode_moves_most": "H", "hydrogen": [{"nearest_O_Å": 1.234, "next_O_Å": 1.25, "between_those_O_Å": 2.48, "nearest_O's_metals": "In at 2.11 Å (5 O), In at 2.11 Å (5 O), Zn at 2.44 Å (5 O)", "Bader_charge_e": 0.59}], "atoms_within_3.5_Å_of_the_moving_H_xyz": "H 0.00 0.00 0.00; O -0.40 -0.61 0.99; O 0.32 0.61 -1.04; Zn -0.71 2.17 -0.33; In 1.32 -1.83 0.80; In -1.85 -1.54 -0.24; O -0.03 -2.20 -1.06; O 2.41 -0.04 0.73; O -0.52 1.98 1.60; Zn 1.40 1.35 1.87; Zn -0.90 0.25 -2.62; In 2.49 0.52 -1.41; Zn -2.15 0.85 1.86; O -2.52 -0.60 -1.96; O -3.34 -0.39 0.71; O -2.53 2.10 -1.06", "imaginary_wavenumber_cm⁻¹": 1049}, "end": {"hydrogen_is": "a hydroxyl", "hydrogen": [{"nearest_O_Å": 0.972, "next_O_Å": 2.02, "between_those_O_Å": 2.95, "nearest_O's_metals": "In at 2.15 Å (5 O), In at 2.18 Å (5 O)", "Bader_charge_e": 0.58}]}, "end_over_the_start_eV": {"r²SCAN": 0.09, "HSE06": 0.04, "DD-PBE0": 0.04, "HISS": -0.06}, "barrier_eV": {"r²SCAN": 0.7, "HSE06": 0.68, "DD-PBE0": 0.68, "HISS": 0.67, "HSE06, relaxed": 0.67}, "barrier's_range_across_methods": {"eV": 0.03, "percent_of_their_mean": 4}, "zero-point_change_eV": -0.08, "rates": {"100 °C": {"prefactor_THz": 70.0, "log10_of_the_rate_per_second": {"r²SCAN": 4.4, "HSE06": 4.7, "DD-PBE0": 4.6, "HISS": 4.8, "HSE06, relaxed": 4.7}, "range_in_decades": 0.3, "H's_rate_over_D's": 5.0}, "250 °C": {"prefactor_THz": 22.0, "log10_of_the_rate_per_second": {"r²SCAN": 6.6, "HSE06": 6.8, "DD-PBE0": 6.8, "HISS": 6.9, "HSE06, relaxed": 6.9}, "range_in_decades": 0.2, "H's_rate_over_D's": 3.0}, "400 °C": {"prefactor_THz": 13.0, "log10_of_the_rate_per_second": {"r²SCAN": 7.9, "HSE06": 8.0, "DD-PBE0": 8.0, "HISS": 8.1, "HSE06, relaxed": 8.1}, "range_in_decades": 0.2, "H's_rate_over_D's": 2.3}}, "notes": ["At the end, relaxing in HSE06 led to another structure, with a move of 1.1 Å, so that has no value."]}, {"hop": "the proton moves to another O", "saddles_on_the_way": 1, "H_moves_Å": [2.41], "film's_change": {"furthest_move": "O by 0.75 Å", "move_over_0.5_Å": "3 O", "bonds_broken": "1 In–O and 2 Zn–O", "bonds_made": "1 In–O and 1 Zn–O"}, "saddle": {"its_unstable_mode_moves_most": "H", "hydrogen": [{"nearest_O_Å": 0.97, "next_O_Å": 2.02, "between_those_O_Å": 2.79, "nearest_O's_metals": "In at 2.21 Å (5 O), In at 2.38 Å (5 O), In at 2.43 Å (6 O)", "Bader_charge_e": 0.52}], "atoms_within_3.5_Å_of_the_moving_H_xyz": "H 0.00 0.00 0.00; O 0.50 -0.56 0.62; O -1.93 0.57 -0.15; Zn -0.58 1.63 -1.09; In -1.41 -0.31 1.69; In 1.48 -1.03 -1.50; O 0.56 0.53 -2.40; O 0.87 2.53 0.01; O 0.38 -2.77 -1.10; In 0.27 -2.95 0.99; O 3.11 -0.18 -0.54; In 2.89 1.79 0.22; O -1.68 -2.41 1.77; O -0.28 -0.38 3.40", "imaginary_wavenumber_cm⁻¹": 344}, "end": {"hydrogen_is": "a hydroxyl", "hydrogen": [{"nearest_O_Å": 0.974, "next_O_Å": 2.01, "between_those_O_Å": 2.62, "nearest_O's_metals": "In at 2.17 Å (5 O), In at 2.27 Å (5 O), In at 2.31 Å (6 O)", "Bader_charge_e": 0.55}]}, "end_over_the_start_eV": {"r²SCAN": 0.87, "HSE06": 0.89, "DD-PBE0": 0.89, "HISS": 0.89}, "barrier_eV": {"r²SCAN": 1.05, "HSE06": 1.12, "DD-PBE0": 1.12, "HISS": 1.17, "HSE06, relaxed": 1.12}, "barrier's_range_across_methods": {"eV": 0.12, "percent_of_their_mean": 11}, "zero-point_change_eV": -0.04, "rates": {"100 °C": {"prefactor_THz": 140.0, "log10_of_the_rate_per_second": {"r²SCAN": -0.1, "HSE06": -1.0, "DD-PBE0": -1.0, "HISS": -1.7, "HSE06, relaxed": -1.0}, "range_in_decades": 1.6, "H's_rate_over_D's": 1.3}, "250 °C": {"prefactor_THz": 130.0, "log10_of_the_rate_per_second": {"r²SCAN": 4.0, "HSE06": 3.3, "DD-PBE0": 3.3, "HISS": 2.8, "HSE06, relaxed": 3.3}, "range_in_decades": 1.2, "H's_rate_over_D's": 1.3}, "400 °C": {"prefactor_THz": 130.0, "log10_of_the_rate_per_second": {"r²SCAN": 6.2, "HSE06": 5.7, "DD-PBE0": 5.7, "HISS": 5.3, "HSE06, relaxed": 5.7}, "range_in_decades": 0.9, "H's_rate_over_D's": 1.2}}, "notes": ["At the end, relaxing in HSE06 led to another structure, with a move of 1.1 Å, so that has no value."]}]}, {"charge": "−1", "start": {"hydrogen_is": "H on metal", "hydrogen": [{"nearest_O_Å": 2.311, "its_metals": "Zn at 1.78 Å (4 O), In at 1.93 Å (5 O), Zn at 2.01 Å (4 O)", "Bader_charge_e": -0.47}]}, "search": "22 relaxations at neighbouring places, 11 NEBs and 18 saddles", "ionising": "It can give electrons to the conduction band, as it becomes a hydroxyl. In r²SCAN the lowest such way found has its top 0.93 eV over the start. That is only an upper bound, and has no rate, since the band lies well over its true edge at this k-point.", "hops": [{"hop": "H moves among the metals", "saddles_on_the_way": 1, "H_moves_Å": [2.52], "film's_change": {"furthest_move": "O by 0.92 Å", "move_over_0.5_Å": "2 O and 2 In", "bonds_broken": "3 In–O and 2 Zn–O", "bonds_made": "3 In–O"}, "saddle": {"its_unstable_mode_moves_most": "O", "hydrogen": [{"nearest_O_Å": 2.287, "its_metals": "Zn at 1.70 Å (3 O), Zn at 2.12 Å (4 O), In at 2.26 Å (5 O)", "Bader_charge_e": -0.44}], "moving_O's_metals": "In at 2.03 Å (5 O), In at 2.10 Å (6 O), In at 2.14 Å (6 O)", "atoms_within_3.5_Å_of_the_moving_O_xyz": "O 0.00 0.00 0.00; In -1.48 -1.15 0.77; In 1.96 -0.06 0.75; In -0.19 1.08 -1.84; H -2.10 0.96 0.27; O 2.15 0.56 -1.40; Zn -1.37 1.97 1.43; In 0.93 -2.22 -1.51; O 1.83 -2.17 0.35; O 0.09 -0.77 -2.88; O -1.07 0.64 2.85; O -2.49 -1.40 -1.42; O -0.71 -3.07 -0.55; O 2.42 2.04 1.06; O -0.70 -2.52 2.23; O 0.63 3.06 -1.48", "imaginary_wavenumber_cm⁻¹": 114}, "end": {"hydrogen_is": "H on metal", "hydrogen": [{"nearest_O_Å": 2.339, "its_metals": "Zn at 1.61 Å (3 O), In at 1.97 Å (4 O)", "Bader_charge_e": -0.46}]}, "end_over_the_start_eV": {"r²SCAN": 0.41, "HSE06": 0.31, "DD-PBE0": 0.3, "HISS": 0.14}, "barrier_eV": {"r²SCAN": 0.76, "HSE06": 0.76, "DD-PBE0": 0.76, "HISS": 0.79, "HSE06, relaxed": 0.75}, "barrier's_range_across_methods": {"eV": 0.04, "percent_of_their_mean": 5}, "repeats": [{"method": "Exact exchange with RPA correlation in our DFT code, on r²SCAN's orbitals, with a screening cutoff of 200 eV and at the same k-point and structures. The program warns of so coarse a mesh, but in one InGaZnO₄ cell a 2×2×2 one moved a level and two barriers by under 0.01 eV (about 1% of a barrier).", "barrier_eV": 0.79}], "zero-point_change_eV": -0.03, "rates": {"100 °C": {"prefactor_THz": 92.0, "log10_of_the_rate_per_second": {"HSE06": 3.7, "DD-PBE0": 3.7, "HISS": 3.3, "HSE06, relaxed": 3.9}, "range_in_decades": 0.5, "H's_rate_over_D's": 1.2}, "250 °C": {"prefactor_THz": 85.0, "log10_of_the_rate_per_second": {"HSE06": 6.6, "DD-PBE0": 6.6, "HISS": 6.3, "HSE06, relaxed": 6.7}, "range_in_decades": 0.4, "H's_rate_over_D's": 1.1}, "400 °C": {"prefactor_THz": 81.0, "log10_of_the_rate_per_second": {"HSE06": 8.2, "DD-PBE0": 8.2, "HISS": 8.0, "HSE06, relaxed": 8.3}, "range_in_decades": 0.3, "H's_rate_over_D's": 1.1}}, "notes": ["At the saddle, in r²SCAN, the highest filled level lies over the conduction edge or within 0.3 eV of it, so in a larger cell the band may take its electrons.", "At the end, relaxing in HSE06 led to another structure, with a move of 0.8 Å, so that has no value."]}], "notes": ["At the start, in r²SCAN, the highest filled level lies over the conduction edge or within 0.3 eV of it, so in a larger cell the band may take its electrons."]}], "note_on_the_runs": "A run of rough relaxations has up to four, with the time of all and the steps of the longest.", "run_times": ["rough r²SCAN relaxations of a search, in our DFT code, 10 runs (163 atoms): 134 to 571 s each on 8 vCPUs (AMD EPYC, Intel Xeon).", "rough r²SCAN bands, with their saddles and descents, in our DFT code, 33 runs (163 atoms): 106 to 2,235 s each on 8 vCPUs (AMD EPYC, Intel Xeon).", "r²SCAN saddle search and single point, in our DFT code, 5 runs (163 atoms): 292 to 826 s each on 8 vCPUs (AMD EPYC).", "single points in HSE06, DD-PBE0, HISS, with the search for lower states, in our DFT code, 8 runs (163 atoms): 35 to 38 s each on one H200.", "HSE06 saddle search and single point, in our DFT code, 4 runs (163 atoms): 24 to 31 s each on one H200.", "r²SCAN relaxation and single point, in our DFT code, 4 runs (163 atoms): 175 to 349 s each on 8 vCPUs (AMD EPYC, Intel Xeon).", "HSE06 relaxation and single point, in our DFT code (163 atoms): 24 s on one H100.", "the whole cell's rough r²SCAN force constants, by finite differences, in our DFT code, 6 runs (163 atoms): 148 to 194 s each on one H200.", "HSE06 relaxation and single point, in our DFT code, 3 runs (163 atoms): 21 to 28 s each on one H200.", "single point with r²SCAN, then the RPA, in our DFT code, 4 runs (163 atoms): 77 to 81 s each on one H200."]}